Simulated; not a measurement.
{"title": "Diffusion of Os through Nb, by vacancies", "series": ["Guests in Nb, on the host's site", "Os in elemental metals, on the host's site"], "method": "Plane-wave PAW DFT in our DFT code, in a neutral periodic cell of the ideal crystal, of fixed size, at 0 K, with no zero-point energy or spin–orbit coupling. The learned potential PET-OMat-S 1.0 proposed starting structures, and gives none of the values. r²SCAN relaxed them with quicker settings: a 2×2×2 k-mesh, a smearing of 0.2 eV, coarser grids, larger cores for a host's late metals, and plane waves that fade out around 390 eV. r²SCAN's energies are single points at those structures, on a 5×5×5 mesh (interpolated from a coarser one) with that cutoff at 570 eV and a search for lower electronic and magnetic states, and are extrapolated from a smearing of 0.1 eV to none. PBEsol, RPBE and optB86b-vdW gave single points on the coarse mesh, with spin only where r²SCAN has moments and with those structures stretched to each one's own lattice, and take r²SCAN's correction for the mesh.", "search": "The potential found 3 forms and tried 20 paths between them. r²SCAN then made 4 relaxations, screened the saddles that could matter by single points, and made 2 climbing-image elastic bands, from bent starts. No saddle's vibrations were calculated. The search allows one vacancy, within 5.2 Å of the guest, and at most one host atom on a wrong site, so it leaves out clusters of vacancies. This is diffusion through the perfect lattice, while in a real film grain boundaries are often much faster.", "definitions": "The migration barrier is the highest saddle of the lowest path found on which the guest can travel without end, over the defect's lowest form. The pair has to travel as a whole, so the vacancy must also get round the guest, or leave it and come back. A binding energy is positive where the two attract. The activation energies are the highest saddle over the lone guest on its site, with and without the cost of making the vacancy, and hold at low temperature while few guests are paired. But where a vacancy costs less than the binding energy, most guests on these sites are paired in equilibrium, so the one with equilibrium vacancies counts from the pair, and equals the migration barrier. Clusters aren't allowed for. A guest that prefers another sort of site has to pay that difference too. A removed host atom joins the host. A relaxation volume is by how much the defect would swell a free crystal, and directions are on the conventional cell's three axes.", "known_errors": "Against measurements, the main method's activation energies were 7% off on average (0.23 eV, and at worst 32% too low, for Pt in Pt) for self-diffusion in 9 metals, and 6% off on average (0.22 eV, and at worst 17% too high, for Al in Zr) for 14 solutes in Ni, W, Ti and Zr. Differences between guests in one host were off by 0.28 eV, which is 74% of their mean size, and 10 of the 11 over 0.3 eV had the right sign. That misses our mark for the differences. The barrier wasn't checked apart from the other terms. In tests, a final mesh 1.6 times as dense moved 9 barriers by 0.01 eV on average (0.4% of their size, and 0.03 eV at most), and 21 vacancies' formation energies by 0.03 eV on average (1.4% of their size, and 0.13 eV at most). Cells of twice the size moved 14 barriers by 0.09 eV on average (3.0% of their size, and 0.39 eV at most), and 12 vacancies' formation energies by 0.07 eV on average (2.3% of their size, and 0.29 eV at most). VASP in our DFT code's place moved 7 barriers by 0.01 eV on average (0.3% of their size, and 0.02 eV at most), and 4 vacancies' formation energies by 0.01 eV on average (0.3% of their size, and 0.02 eV at most). The search can miss a lower path or form. Of 53 routes that a test searched again, twice as hard and with other potentials, 4 ended with a saddle or a resting form over 0.1 eV lower, and 2 with one that much higher, by up to 23% of the barrier. Binding energies are less sure in proportion. The denser mesh moved 7 of them by 0.03 eV on average (9% of their size, and 0.06 eV at most), and the larger cells moved 10 by 0.04 eV (10%, and 0.14 eV at most).", "host": {"name": "Nb", "structure": "body-centred cubic", "space_group": "Im-3m (229)", "r²SCAN lattice constants, Å": [3.304, 3.304, 3.304], "r²SCAN bulk modulus, GPa": 175, "supercell": "108 sites, at least 14.02 Å from their images"}, "values": {"migration barrier, eV": {"r²SCAN": 2.13, "PBEsol": 2.05, "RPBE": 1.92, "optB86b-vdW": 1.98}, "vacancy's formation energy, eV": {"r²SCAN": 2.79, "PBEsol": 2.86, "RPBE": 2.61, "optB86b-vdW": 2.8}, "activation energy with equilibrium vacancies, eV": {"r²SCAN": 4.67, "PBEsol": 4.7, "RPBE": 4.31, "optB86b-vdW": 4.57}, "binding energy of the lowest pair, eV": {"r²SCAN": 0.24, "PBEsol": 0.21, "RPBE": 0.22, "optB86b-vdW": 0.21}, "activation energy at a fixed concentration of vacancies, eV": {"r²SCAN": 1.89, "PBEsol": 1.84, "RPBE": 1.7, "optB86b-vdW": 1.77}, "r²SCAN binding energy of a pair 4.67 Å apart, partly with the quicker settings, eV": -0.1, "the path's highest hop that moves the guest": {"in which": "the guest moves 3.05 Å", "its top over the lowest pair, eV": {"r²SCAN": 2.13, "PBEsol": 2.05, "RPBE": 1.92, "optB86b-vdW": 1.98}}, "directions": "That barrier is for travel in all three dimensions.", "agreement": "r²SCAN, PBEsol, RPBE and optB86b-vdW put the migration barrier from 1.92 to 2.13 eV, a spread of 10% of r²SCAN's value."}, "rates": {"about": "Each is log₁₀ of a rate in s⁻¹, as ν exp(−E/kT) with that functional's energy. ν is 2.1 THz, the frequency in a sine-shaped well of the limiting hop's r²SCAN height, length and mass. That leaves out the entropy and the number of equivalent hops, which can add two or more decades, and an error of 0.1 eV is 0.75 decades at 400 °C.", "one pair's passages over the highest saddle": {"100 °C": {"r²SCAN": -16.4, "PBEsol": -15.4, "RPBE": -13.5, "optB86b-vdW": -14.4}, "400 °C": {"r²SCAN": -3.6, "PBEsol": -3.0, "RPBE": -2.0, "optB86b-vdW": -2.5}, "800 °C": {"r²SCAN": 2.3, "PBEsol": 2.7, "RPBE": 3.3, "optB86b-vdW": 3.0}}, "one guest atom's, with equilibrium vacancies": {"100 °C": {"r²SCAN": -50.8, "PBEsol": -51.2, "RPBE": -45.9, "optB86b-vdW": -49.4}, "400 °C": {"r²SCAN": -22.7, "PBEsol": -22.9, "RPBE": -20.0, "optB86b-vdW": -21.9}, "800 °C": {"r²SCAN": -9.6, "PBEsol": -9.8, "RPBE": -7.9, "optB86b-vdW": -9.1}}}, "the lowest form, in r²SCAN": {"form": "The guest is on a site of Nb, 0.03 Å from its centre. Empty site: Nb (3.3 Å from the guest).", "guest's nearest atoms' distances, Å": {"Nb": [2.77, 2.77, 2.78, 2.78, 2.79, 2.79, 2.79, 2.79, 3.27, 3.27, 3.27, 3.27, 3.28]}, "guest's Bader charge, e": -1.94, "guest's Bader volume, Å³": 23.9, "guest's moment, μB": 0.0, "relaxation volume, Å³": -13.1, "atoms around the guest (x y z from it, Å)": "Nb 1.70 1.55 1.55; Nb 1.70 -1.55 -1.55; Nb 1.69 1.56 -1.56; Nb 1.71 -1.56 1.55; Nb -1.58 1.62 1.63; Nb -1.58 1.62 -1.63; Nb -1.58 -1.63 -1.62; Nb -1.58 -1.63 1.63; Nb 0.04 3.27 0.00; Nb 0.04 -0.01 3.27; Nb 0.04 0.00 -3.27; Nb 0.04 -3.27 0.00; Nb -3.28 0.00 0.00"}, "the highest saddle, in r²SCAN": {"on a hop in which": "the guest moves 3.05 Å", "guest's nearest atoms' distances, Å": {"Nb": [2.73, 2.73, 2.73, 2.74, 2.74, 2.74, 3.34, 3.34, 3.37]}, "guest's Bader charge, e": -1.57, "guest's Bader volume, Å³": 26.2, "guest's moment, μB": 0.0, "relaxation volume, Å³": -12.0, "atoms around the guest (x y z from it, Å)": "Nb 0.92 -2.40 -0.92; Nb 0.92 0.92 2.40; Nb -2.40 0.93 -0.93; Nb 2.58 -0.66 0.66; Nb -0.65 -0.65 -2.58; Nb -0.65 2.58 0.65; Nb -2.27 -2.27 -0.92; Nb -2.27 0.93 2.27; Nb 0.93 -2.29 2.29"}, "path": {"about": "Energies here are r²SCAN's with the quicker settings, over form A, which is the lowest with the final ones. These hops can be repeated without end, and each round advances the guest by 1.65 Å along [0 0 1] on average.", "forms": {"A": {"energy, eV": 0.0, "form": "The guest is on a site of Nb, 0.03 Å from its centre. Empty site: Nb (3.3 Å from the guest)."}, "B": {"energy, eV": 0.51, "form": "The guest is on a site of Nb, 0.09 Å from its centre. Empty site: Nb (3.0 Å from the guest)."}}, "hops": [{"from": "A", "to": "B", "in which": "an atom of Nb moves 2.53 Å", "top, eV": 0.82}, {"from": "B", "to": "B", "in which": "the guest moves 3.05 Å", "top, eV": 2.12}, {"from": "B", "to": "A", "in which": "an atom of Nb moves 2.53 Å", "top, eV": 0.82}]}, "run_times": ["r²SCAN relaxation of the perfect supercell, in our DFT code (108 atoms): 98 s on 16 vCPUs (AMD EPYC).", "r²SCAN single points at the full cutoff, on the fine mesh with a search for lower electronic states, and on the coarse mesh, in our DFT code, 5 runs (107 to 108 atoms): 44 to 53 s each on one H100.", "single points in PBEsol, RPBE, optB86b-vdW, in our DFT code, 4 runs (107 to 108 atoms): 11 to 19 s each on one H100.", "relaxations of a reference crystal or molecule in each functional, in our DFT code, 4 runs (1 to 2 atoms): 7 to 20 s each on 8 vCPUs (AMD EPYC).", "a search for forms and paths with the learned potential PET-OMat-S 1.0, which only proposes structures (107 atoms): 297 s on 8 vCPUs (AMD EPYC).", "a stretch of the search for the lowest path, which is many r²SCAN relaxations and elastic bands, in our DFT code (107 atoms): 67 s on one H100.", "a search for single sites' forms with the learned potential PET-OMat-S 1.0, which only proposes structures, 2 runs (107 to 108 atoms): 74 to 119 s each on 4 vCPUs (AMD EPYC).", "r²SCAN relaxations of one site, in our DFT code, 2 runs (107 to 108 atoms): 88 to 361 s each on 8 vCPUs (AMD EPYC, AMD EPYC 9755)."]}